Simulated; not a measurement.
{"formula": "Y3NbRu4", "space_group": "P4/mmm", "property": "optical response and colour of a metal", "method": {"name": "r²SCAN", "program": "dft", "known_error": "In our tests on 21 metals, its reflectance near 633 nm missed the measured one by 4 percentage points in the median, but by 19 to 28 in copper, TiN and AuAl₂, and in an earlier test by 38 in VN."}, "notes": ["The spectrum is that of independent particles, without local fields or spin–orbit coupling. The free electrons' damping isn't calculated, but taken as 0.1 eV. The transitions between bands are smeared by 0.1 eV, and their lifetimes, which would smooth peaks and dips, are left out.", "A reflectance is a flat surface's at normal incidence, and the colour is that of its mirror reflection in daylight. They and ε are means over polarisations. The film is free-standing and has that mean ε, and the sunlight is AM1.5G. The sphere is far smaller than the wavelength, and a value for a range is a mean over photon energy. The dip is the lowest clear local minimum from 390 to 750 nm, and its place is only rough.", "The lowest plasmon is taken as the first energy at which ε₁ rises through zero with an ε₂ under 2, or under 5 if that zero is sharp. The strongest peak of energy loss can lie far higher. Over 8 eV ε₁ often grazes zero, so the plasmon can be many eV wide, and another zero could have counted. Its energy hasn't been tested against measurement."], "structure": {"cell": {"a": 3.301, "c": 13.593}, "sites": [["Y", "1a", 0, 0, 0], ["Y", "2g", 0, 0, 0.2519], ["Nb", "1b", 0, 0, 0.5], ["Ru", "2h", 0.5, 0.5, 0.1287], ["Ru", "2h", 0.5, 0.5, 0.393]], "relaxed_in": "r²SCAN", "starting_structure": "a calculated one from the Alexandria database"}, "values": {"unscreened_plasma_energy_of_free_electrons_eV": 5.02, "least_unscreened_plasma_energy_over_polarisations_eV": 3.98, "polarisation_of_plasmon_and_onset": "across c", "lowest_plasmon_eV": 11.39, "interband_onset_eV": null, "reflectance_percent": {"450 nm": 46, "550 nm": 50, "633 nm": 53, "650 nm": 53}, "permittivity_at_633_nm": {"ε1": 2.6, "ε2": 19}, "dip_in_reflectance": {"wavelength_nm": 480, "reflectance_percent": 45}, "interband_ε2": {"0.5 eV": 48, "0.75 eV": 33, "1 eV": 28, "1.25 eV": 29, "1.5 eV": 24, "2 eV": 19, "3 eV": 19, "5 eV": 12}, "colour_CIELAB": {"L*": 76, "a*": 1, "b*": 4, "C*": 4}, "sunlight_absorbed_by_an_opaque_piece_percent": 42, "daylight_through_a_10_nm_film_percent": 25, "width_of_hyperbolic_range_eV": 0.0, "absorption_of_a_small_sphere_in_water_um2_per_um3": {"400 to 700 nm": 13, "700 to 1350 nm": 5.5}, "mean_interband_ε2_from_800_to_2500_nm": 31}, "ground_state": {"method": "r²SCAN", "program": "dft", "energy_above_hull_meV_per_atom": 31, "magnetic_order": "none"}, "notes_on_the_results": {"notes": ["The free electrons' plasma energy is 5.02 eV (5.5 across c and 4.0 along c). The plasmon is given for light polarised across c, where the crystal conducts best. That polarisation's ε₁ first rises through zero at 1.30 eV, but with an ε₂ of 21 that is too damped to count as a plasmon. The lowest zero that is sharp, or has little loss, is the plasmon at 11.39 eV.", "Up to 8 eV, the mean ε₂ of the transitions between bands has a local peak of 19 at 3.1 eV. For light polarised across c, the ε₂ of the transitions between bands is already over 1 at 0.3 eV, the lowest energy that is looked at, so no onset is given. A clear window, in which it stays under 1 just above the plasmon, is looked for only where the plasmon lies under 5 eV.", "At 633 nm, by axis, ε is 6.4 + 21i across c and −5.2 + 14i along c. Depending on the polarisation, it reflects 51% across c and 56% along c, a contrast of 6 points by the unrounded values.", "The absorption of a small sphere of it in water has no strong, clear peak between 0.5 and 5 eV, but rises to 45 μm² per μm³ by 5 eV. The sphere's plasmon needs ε₁ near −3.5 and a small ε₂.", "From 1.30 eV to 2.15 eV, ε₁ is negative for one polarisation and positive for another, and that is the widest of several such stretches. But to count as hyperbolic it has to be larger in size than ε₂ in both, and no such range is 0.05 eV wide. Within that stretch it comes nearest at 1.96 eV, where ε is 6.4 + 21i across c and −5.2 + 14i along c."]}, "run_times": {"this_property": ["r²SCAN single point with independent-particle optics (8 atoms, 392 k-points, 140 bands, k·p interpolation between the k-points): 97 s on 4 vCPUs (AMD EPYC)."]}}